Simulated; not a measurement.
{"fragment": "H", "formula": "H", "covered_by": "CH*, 14 in the cell, or 13.8 a nm²", "face": "Ru(0001)", "about": "Part of a network of reactions for the thermal atomic layer deposition of Ru on itself. The slab was cut from the crystal at rev-vdW-DF2's lattice (a = 2.711, c = 4.276 Å), and is 6.4 Å thick, with its lowest 50% of atoms held. In rev-vdW-DF2's tests of this slab with Cl, CO and an adatom, a finer k-mesh than the energies' moved an energy of adsorption by up to 0.01 eV (0.5%), a wider cell (where the site was the same) by 0.01 eV (0.6%), and more held layers by 0.07 eV (3.3%), where the percentages are of those energies' mean size.", "method": "Plane-wave PAW DFT in our DFT code. rev-vdW-DF2 made the structures and vibrations, from starts that learned potentials proposed, and r²SCAN+rVV10, optB88-vdW and RPBE are single points on those structures. optB88-vdW is close kin to rev-vdW-DF2, so their agreement shows little. RPBE has no dispersion, so it binds large fragments too weakly, to the slab and to each other. A star marks what is adsorbed. Energies are electronic, with no zero-point energy unless they say so. PET-MAD ran with D3 dispersion. The slab is Ru64, with its lowest 32 atoms held, in a cell of 1.02 nm² by 22.5 Å, with a dipole correction. Its k-mesh is 2×2 shifted for structures and 3×3 shifted for energies, which are extrapolated from a Gaussian smearing of 0.2 eV. Each energy had a search for lower electronic states. rev-vdW-DF2's also tested for a magnet, and the other methods have spin only where it found one. In a bond or a structure the slab's atoms are marked (s) and the layer's (l), and z is from the slab's highest atom under the layer alone. Atoms count as bonded within 1.22 times the sum of their covalent radii plus 0.1 Å, and hollows of different stacking aren't told apart. Wavenumbers are with the slab held still, so by the reduced mass the stretch of a bond to one of its atoms is too low, by up to about half where that atom is much the lighter. The layer is held still too, so the stretch of a heavy atom's bond to one of its light atoms can be several times too low. The layer's copies are spectators, and whatever the equation names is added to them. Every structure has that same count, which stay whole on the slab but are arranged anew, and its energy is taken against the layer alone, as its own search arranged it, which needn't be the lowest way. What is added can squeeze the spectators into the rest of a small cell, which can cost more than on a wide face at this coverage. Only a metal atom that is added, bare or in a complex, may bond to spectators, and not if one of its ligands is their like. Any other bond to one counts as another species, and so as another step. Whether such a layer would form, or last at a process's temperature, isn't tested here.", "the_layer_alone_in_rev-vdW-DF2": {"copies_by_their_bonds": {"C to 3 Ru": 14}}, "known_errors": ["Against 9 binding energies of H, O and small molecules on Ru, Rh and Ir, derived from measurements, the mean absolute error was 0.33 eV (29% of the mean size) in rev-vdW-DF2, 0.49 (43%) in r²SCAN+rVV10, 0.33 (29%) in optB88-vdW and 0.29 (25%) in RPBE. In rev-vdW-DF2, all of them were too strong. RPBE's error is mostly that of NH₃ and two alkanes, which it binds too weakly or not at all. In rev-vdW-DF2, 7 differences between them of over 0.2 eV (0.61 on average) were 25% off, and 100% had the right sign. So rev-vdW-DF2 missed our pass mark (0.2 eV and 25%, with differences under 50% off and 85% right in sign). Trends between faces are barely tested. No measured case had a halogen, a precursor or a large ligand, or was on Mo or a compound.", "That check is of clean faces. Among spectators only two values were checked, water's binding among O on Ru and CO's barrier to burning among O on Rh (with 0.44 of a layer, against the measured 0.5), and the mean absolute error was 0.18 eV (20% of the mean size) in rev-vdW-DF2, 0.33 (37%) in r²SCAN+rVV10, 0.18 (21%) in optB88-vdW and 0.27 (30%) in RPBE. These are too few for a pass.", "A lower arrangement may exist. A fragment that is no step's reactant has seldom had such a start.", "Of 161 random states and tops on covered faces, a search twice as long from another seed found one lower by over 0.1 eV for 29 (18%), by 1.12 eV at most, and only a higher one for 25. It found one for 1 of the 2 that had none.", "In 14 random cases with no spin in the narrower cells, VASP's r²SCAN+rVV10 gave the saddles' heights over their two ends within 0.008 eV of this program's on average (1.0% of their mean size), and 0.04 eV at worst."], "search": "The learned potential PET-MAD relaxed 56 starts, and then 32 changes to the lowest. Some were set aside, as two spectators came within bonding distance (15 starts); it bonded to a spectator (5 starts). Another learned potential relaxed the lowest again. DFT relaxed 3 of the proposed structures.", "reaction": "0.5 H2(g) → H*", "its_energy_eV": {"covered": {"rev-vdW-DF2": -0.14, "r²SCAN+rVV10": -0.23, "optB88-vdW": -0.02, "RPBE": 0.11, "range": "0.34 eV, 272% of their mean size (0.21 eV without RPBE)", "signs": "differ, but only by RPBE's"}, "clean": {"rev-vdW-DF2": -0.62, "r²SCAN+rVV10": -0.73, "optB88-vdW": -0.56, "RPBE": -0.47}}, "rise_from_the_clean_face_eV": {"rev-vdW-DF2": 0.48, "r²SCAN+rVV10": 0.5, "optB88-vdW": 0.53, "RPBE": 0.58, "range": "0.10 eV, 19% of their mean size (0.05 eV without RPBE)", "signs": "agree"}, "in_rev-vdW-DF2": {"bonded": "H to 3 Ru", "bonded_on_the_clean_face": "H to 3 Ru", "bonds_to_the_slab_Å": {"H1–Ru(s)": [1.88, 1.88, 1.88]}, "bader_charge_e": -0.18, "work_function_eV": {"the_layer_alone": 3.9, "with_it": 3.82}, "wavenumbers_cm-1": "773 793 1200", "to_the_nearest_spectators_Å": ["H1–C(l) 2.70", "H1–C(l) 2.70", "H1–C(l) 2.72"], "structure_Å": "H1 0.00 0.00 0.93; Ru(s) -1.39 -0.78 -0.06; Ru(s) 1.37 -0.79 -0.08; Ru(s) -0.02 1.59 -0.06; C(l) -1.36 -2.31 1.24; C(l) 1.32 2.33 1.24; C(l) 1.40 -2.32 1.22"}, "run_times": ["a search for a fragment's layers with the learned potential PET-MAD (104 atoms): 704 s on 16 vCPUs (AMD EPYC).", "anneals by molecular dynamics, and relaxations with a learned potential, and not DFT (92 atoms): 105 s on one shared H100.", "relaxations with a learned potential, and not DFT, 2 runs (92 to 93 atoms): 1 s each on one shared H100.", "rev-vdW-DF2 relaxation of a slab in our DFT code, 6 runs (92 to 93 atoms): 44 to 83 s each on 16 vCPUs (AMD EPYC).", "rev-vdW-DF2 single point on a slab in our DFT code, with a search for lower electronic states, 3 runs (92 to 93 atoms): 88 to 879 s each on 16 vCPUs (AMD EPYC, Intel Xeon).", "a search for a fragment's poses with the learned potential PET-MAD (65 atoms): 41 s on 16 vCPUs (AMD EPYC).", "a search for a fragment's poses among spectators with the learned potential PET-MAD (93 atoms): 253 s on 16 vCPUs (Intel Xeon).", "r²SCAN+rVV10 single point on a slab in our DFT code, with a search for lower electronic states, 2 runs (92 to 93 atoms): 146 to 150 s each on 16 vCPUs (AMD EPYC).", "optB88-vdW single point on a slab in our DFT code, with a search for lower electronic states, 2 runs (92 to 93 atoms): 50 to 128 s each on 16 vCPUs (AMD EPYC, Intel Xeon).", "RPBE single point on a slab in our DFT code, with a search for lower electronic states, 2 runs (92 to 93 atoms): 38 to 67 s each on 16 vCPUs (AMD EPYC, Intel Xeon).", "rev-vdW-DF2 force constants of an adsorbate by finite differences in our DFT code (93 atoms): 75 s on 16 vCPUs (AMD EPYC)."]}